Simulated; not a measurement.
{"formula": "V2FePt3", "space_group": "Cmmm", "property": "Bader charges", "method": {"name": "r²SCAN, with Bader's analysis of the density", "program": "our DFT code", "known_error": "In our tests on over 100 crystals, our DFT code's and VASP's mean charges of an element differed by 0.01 e in the median, and by about 0.3 e at most, in perchlorates, where our DFT code's match a calculation with all the electrons."}, "notes": ["Sites are numbered by element in the order of the structure's list, and are given only where an element's atoms differ by 0.05 e or more.", "A Bader charge is not an oxidation state: in a salt it's usually smaller, and in an alloy it also counts how the atoms share the space.", "Our own script averages the atoms' charges, and gives any maximum of the density on a bond between two like atoms of a non-metal or metalloid to those atoms.", "Electrons between the atoms, as in an electride, count as an atom's unless the density has a maximum there.", "The values leave out spin–orbit coupling.", "The remaining notes are on the crystal's structure and ground state.", "r²SCAN puts the magnetic metals Cr, Fe and Co too low in energy beside many of their compounds, so one that has been made can seem unstable, most of all where that element is among its competing phases.", "r²SCAN can give a metal moments that are too large, or that the real one lacks, and can choose the wrong order.", "r²SCAN's large moments on V made several metals' volumes over 5% too large in our tests."], "structure": {"cell": {"a": 3.859, "b": 11.538, "c": 3.834}, "sites": [["V", "4i", 0, 0.3348, 0], ["Fe", "2a", 0, 0, 0], ["Pt", "2c", 0.5, 0, 0.5], ["Pt", "4j", 0, 0.1657, 0.5]], "relaxed_in": "r²SCAN", "starting_structure": "a calculated one from the Alexandria database"}, "values": {"mean_charges_e": {"V": 1.18, "Fe": 0.59, "Pt": -0.98}, "charges_of_unlike_sites_e": {"Pt1": -0.92, "Pt2": -1.01}, "mean_basin_volumes_Å3": {"V": 9.8, "Fe": 10.7, "Pt": 18.4}}, "ground_state": {"method": "r²SCAN", "program": "our DFT code", "energy_above_hull_meV_per_atom": 29, "magnetic_order": "antiferromagnetic"}, "run_times": {"this_property": ["Our DFT code, r²SCAN single point with Bader charges (12 atoms, 486 k-points, spin-polarised): 47 s on 16 vCPUs (AMD EPYC)."]}}